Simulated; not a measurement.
{"formula": "CaSb4Te7", "space_group": "P-3m1", "property": "electronic permittivity and Born charges", "method": {"name": "HSE06 perturbation theory, with the ions held, on the structure from r²SCAN+rVV10", "program": "dft", "known_error": "In our tests of HSE06 on 19 crystals without moments, the electronic permittivity was typically 2% from the measured one, and at worst 35% too low."}, "notes": ["The structure's stability wasn't tested in HSE06.", "The remaining notes are on the crystal's structure and ground state.", "Without spin–orbit coupling, a narrow gap in r²SCAN+rVV10 of a compound of Sb, Te, Hg or Tl can be too wide as well as too narrow.", "With spin–orbit coupling a gap in r²SCAN+rVV10 is usually too narrow, so it needn't be nearer the real one than the gap without."], "caution": "Some of these results are doubtful; see the notes after them.", "values": {"electronic_permittivity": null, "refractive_index": null, "principal_refractive_indices": null, "birefringence": null, "reflectance_below_the_gap": null, "electronic_polarisability_Å3_per_formula_unit": null, "electronic_permittivity_tensor": null, "born_charges_e": null}, "structure": {"cell": {"a": 4.317, "c": 24.433}, "sites": [["Ca", "1a", 0, 0, 0], ["Sb", "2d", "1/3", "2/3", 0.1604], ["Sb", "2d", "1/3", "2/3", 0.4197], ["Te", "1b", 0, 0, 0.5], ["Te", "2c", 0, 0, 0.2282], ["Te", "2d", "1/3", "2/3", 0.6491], ["Te", "2d", "1/3", "2/3", 0.9218]], "relaxed_in": "r²SCAN+rVV10", "starting_structure": "a calculated one, made by putting other elements into a structure from the Materials Project or the Crystallography Open Database and relaxing it with the learned potential PET-OMat"}, "ground_state": {"method": "r²SCAN+rVV10", "program": "dft", "energy_above_hull_meV_per_atom": 21, "magnetic_order": "none"}, "notes_on_the_results": {"notes": ["The numbers that follow are only as calculated, and are too unsure to count as results. The response to a field didn't converge with the k-points of our usual mesh, and no finer one was run.", "Electronic permittivity ε∞, with the ions held: 24.05 in the plane of a and b and 14.13 along c, with a mean of 20.74. Well below the gap and above the vibrations, the mean gives a refractive index of 4.555, and the birefringence is 1.146, with the lower index for a field along c.", "Born charges in e, as means over directions, with their range over an element's sites: Ca +3.19, Sb +5.75 to +6.94, Te −5.85 to −2.95.", "Where the gap without exact exchange is narrow or closed, as it is here, HSE06's electronic permittivity can be far off.", "Spin–orbit coupling closes the gap in r²SCAN+rVV10, so these values, which leave it out, may be far off."]}, "run_times": {"this_property": ["HSE06 single point (12 atoms, 25 k-points): 19 s on 16 vCPUs (AMD EPYC).", "HSE06 DFPT permittivity and Born charges with their ground state (12 atoms, 25 k-points): 8.1 min on 32 vCPUs (AMD EPYC).", "Together these used 4.4 vCPU-hours."]}}